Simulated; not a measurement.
{"formula": "Ca2PdAu", "space_group": "P4/mmm", "property": "orbital make-up of the electronic states", "method": {"name": "r²SCAN, with Löwdin's projections of the states", "program": "our DFT code", "known_error": "In our tests on 61 crystals, our DFT code and VASP agreed within 0.05 eV on a centre and 1 point on a share nine times in ten, but another choice of orbitals often changes a share by 10 to 60% of itself, and typically moves a centre by 0.1 eV, or by 0.3 for an early metal's d and 0.7 for a metal's p."}, "notes": ["Our DFT code projects the states on free atoms' orbitals, made orthogonal by Löwdin's method, and our own script averages over energy, so counts and shares are approximate.", "A shell's centre is the mean energy of the middle 80% of its filled states, over all its element's atoms, and its marks are the means around their 10% and 90% points. Its count includes its share of the bonds, so a formally empty shell has one too.", "Energies are from the Fermi level, and states are counted down to −12 eV. A shell may have gaps between its marks, so its centre is a mean and needn't be a level. Weight in a distant band can pull a mark far out, and the centre too.", "Densities of states are of both spins, and are converged to about 5%, except beside narrow peaks and in dips. Those at the Fermi level are averaged over about 0.1 eV, so beside a steep edge they take in its tail.", "The empty d shell of Ca is projected on for the shares, and not for the counts.", "The d shell of Ca is wide enough to take in part of the neighbours' states, so its weight at the Fermi level can be too high.", "These states are calculated without spin–orbit coupling, which would split Au 5d."], "caution": "Some of these results are doubtful; see the notes after them.", "structure": {"cell": {"a": 3.57, "c": 7.069}, "sites": [["Ca", "2g", 0, 0, 0.2427], ["Pd", "1c", 0.5, 0.5, 0], ["Au", "1d", 0.5, 0.5, 0.5]], "relaxed_in": "r²SCAN", "starting_structure": "a calculated one from the Open Quantum Materials Database"}, "values": {"filled_shells": {"Pd 4d": {"electrons_per_atom": 9.7, "centre_eV": -2.76, "lower_mark_eV": -3.3, "upper_mark_eV": -2.2}, "Au 5d": {"electrons_per_atom": 9.8, "centre_eV": -4.8, "lower_mark_eV": -5.2, "upper_mark_eV": -4.1}}, "states_at_the_fermi_level_per_eV_per_atom": 0.42, "mean_states_per_eV_per_atom_in_ranges_from_the_fermi_level": {"−1.5 to 0 eV": 0.3, "−0.3 to 0 eV": 0.37, "0 to 0.3 eV": 0.42, "0 to 1.5 eV": 0.54}, "shares_at_the_fermi_level_percent": {"Ca 3d": 49, "Pd 4d": 4, "Au 5d": 2, "the rest": 44}, "states_at_the_fermi_level_per_eV_per_atom_of_its_element": {"Ca 3d": 0.42, "Pd 4d": 0.074, "Au 5d": 0.037}}, "ground_state": {"method": "r²SCAN", "program": "our DFT code", "energy_above_hull_meV_per_atom": 35, "magnetic_order": "none"}, "notes_on_the_results": {"notes": ["Within 1.5 eV of the Fermi level the density of states, per eV and atom and averaged over about 0.1 eV, is highest (0.66) at +0.65 eV. Within 1.5 eV of the Fermi level it is lowest (0.18) at −0.90 eV.", "The rest of the states lies in shells that aren't named, such as most elements' outer s, or in no orbital, as between the atoms. At the Fermi level it is so large that the named shells are a poor description. Most metals' empty p shells aren't projected on, so their neighbours' counts and shares take in part of that weight.", "The remaining notes are on the crystal's structure and ground state.", "The crystal lies 35 meV per atom above another structure of this formula, one from Alexandria in space group P2_1/m."]}, "run_times": {"this_property": ["Our DFT code, r²SCAN single point with density of states, 2 runs (4 atoms, 500 k-points, 3,240-point k-mesh for the density of states): 27 to 28 s each on 4 vCPUs (Intel Xeon).", "Of these, the runs added for the analysis of the shells (methods run: r²SCAN) used 1.8 vCPU-minutes.", "Of these, the runs added for the analysis of the Fermi level (methods run: r²SCAN) used 1.9 vCPU-minutes.", "A calculation may also rest on runs that weren't added for it."]}}